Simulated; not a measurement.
{"property": "binding energies and charge levels of a defect pair", "host": "rhombohedral LaAlO₃", "formula": "LaAlO3", "space_group": "R-3c", "defect": "F on a site of O next to a vacancy of O", "symbol": "F_O–v_O", "method": "The defects' values and the gaps are calculated by DFT, and not measured. The main ones are the hybrid HSE06's, with PBE0's and r²SCAN's beside them where those were obtained. The program is the DFT code, a plane-wave PAW code, at 420 eV, with one mean-value k-point in each supercell. In every functional the cell is held at r²SCAN's lattice, and the host's sites and the distances between them are r²SCAN's. At each charge r²SCAN relaxed many starts in the small cell (sites, bonds made or broken, spins and random moves), and the best of those in the main cell. HSE06 then relaxed the best few at the charges that might be stable, with further starts where a carrier might settle on one atom. PBE0, whose gap is wider, relaxed HSE06's lowest states again. Charged cells have Kumagai and Oba's correction (Phys. Rev. B 89, 195205), by our own code, with the static permittivity. Band edges are the perfect crystal's in the same functional, a hybrid's from a coarse mesh plus r²SCAN's change to a fine one, and they aren't shifted to the measured gap. A hybrid's band edges have the atoms where its own relaxed perfect supercell has them. As a check of the size, r²SCAN's lowest structures were relaxed again in the large cell. There is no spin–orbit coupling, dispersion term or vibrational energy. Each run's spin is collinear and fixed. Open shells with no net spin were tried only on dangling bonds in a covalent crystal, or where some moments had turned over by themselves. Holes on separate anions were mostly tried only with parallel spins, so their net spin is undecided.", "known_error": "Against 60 measured levels of pairs, most of them in Si and none a deep one in an oxide, this method's HSE06 missed by 0.09 eV on average and by at most 0.42, so close levels or spins may be in the wrong order, and 14 of the 60 came out metastable or at or beyond a band's edge. Against 18 measured binding energies HSE06 missed by 0.21 eV on average and by at most 0.74, nearly always binding too strongly. Other functionals' values weren't checked against measurements. Levels in wide-gap oxides and nitrides are probably less sure, since they move with the share of exact exchange. The large cell moved about 95% of r²SCAN's levels and bindings by 0.09 eV or less, though it tends to move a layered host's further. Searching 61 defects again, with three times the random moves, found a lower state in HSE06 for 5 of them, by 0.2 to 0.5 eV, and at 7 of 183 stable charges.", "definitions": "The two parts are nearest neighbours of their kinds of site, and an interstitial lies beside its partner or on an atom beside it. A binding energy is the separate parts' energy less the pair's, so it's positive where they attract. At a fixed charge the parts share it in the cheapest way that their counted states allow, which may leave a hole (h⁺) or an electron (e⁻) to the crystal. At a given Fermi level each has its own stable charge, and electrons come and go at that level. A neutral defect is the lowest of its neutral state and its charged ones with their carriers given to the crystal, at the band's edge or self-trapped. Each charge has the lowest sites, shape and spin that were found for it, so a level may join states on unlike sites. Levels are thermodynamic. Stable charges, structures and unlabelled values are HSE06's. A level at or just beyond an edge is of a localised state, and may lie inside the real gap, above all where HSE06's is too narrow. Another functional's values are for the same charges, from its own valence band, and may lie outside its own gap. They're left out where no such state was obtained in it, or its lowest isn't counted. A state isn't counted if a carrier has over 30% of its weight spread on the far half of the atoms, so shallow, hydrogen-like levels are missing, and such a donor or acceptor shows as charged across the gap. Nor is one in which the host breaks down at an extreme charge, by joining its anions with more holes than the parts bring or by further atoms leaving their sites, though most that have a milder charge's shape do count, as do most pairs with v_O at +2. Such states weren't searched in full. A state's energy is its cell's less the perfect cell's, with its electrons exchanged at the valence band's top and no reservoir for its atoms. Its nearest atoms are in Å from its middle. An atom's moment is the spin in its share of the cell, which can be a neighbour's dangling bond's. A small v is a vacancy.", "notes_with_values_in_HSE06_unless_they_name_another_method": [], "band_gap_eV": {"HSE06": 5.46, "PBE0": 6.2, "r2SCAN": 4.4}, "binding_energies": {"at_fixed_charge": [{"reaction": "F_O(+1) + v_O(+2) → F_O–v_O(+3)", "binding_eV": {"HSE06": -0.31, "PBE0": -0.32, "r2SCAN": -0.36, "r2SCAN_in_the_large_cell": -0.33}}, {"reaction": "F_O(+1) + v_O(+1) → F_O–v_O(+2)", "binding_eV": {"HSE06": -0.23, "PBE0": -0.23, "r2SCAN": -0.25, "r2SCAN_in_the_large_cell": -0.23}}, {"reaction": "F_O(+1) + v_O(0) → F_O–v_O(+1)", "binding_eV": {"HSE06": -0.07, "PBE0": -0.07, "r2SCAN": -0.09, "r2SCAN_in_the_large_cell": -0.09}}], "by_fermi_level_in_HSE06": [{"fermi_level": "the valence band's top", "reaction": "F_O(+1) + v_O(+2) → F_O–v_O(+3)", "binding_eV": {"HSE06": -0.31}}, {"fermi_level": "mid-gap", "reaction": "F_O(+1) + v_O(+2) → F_O–v_O(+3)", "binding_eV": {"HSE06": -0.31}}, {"fermi_level": "the conduction band's bottom", "reaction": "F_O(+1) + v_O(0) → F_O–v_O(+1)", "binding_eV": {"HSE06": -0.07}}], "between_neutral_defects_in_HSE06": {"binding_eV": {"HSE06": -0.07}, "with_their_carriers_in_the_crystal": ["F_O–v_O(+1)", "F_O(+1)"]}, "further_apart_in_r2SCAN": {"charge": 3, "about": "Some pairings beyond nearest neighbours, on the nearest pair's kinds of site, each relaxed once at its spin, with no search. A negative energy means that it's bound more strongly.", "pairings": [{"sites_apart_Å": 3.57, "energy_above_the_nearest_pair_eV": {"r2SCAN": -0.15}}, {"sites_apart_Å": 4.03, "energy_above_the_nearest_pair_eV": {"r2SCAN": -0.16}}, {"sites_apart_Å": 4.56, "energy_above_the_nearest_pair_eV": {"r2SCAN": -0.12}}, {"sites_apart_Å": 4.74, "energy_above_the_nearest_pair_eV": {"r2SCAN": -0.13}}, {"sites_apart_Å": 4.93, "energy_above_the_nearest_pair_eV": {"r2SCAN": -0.14}}, {"sites_apart_Å": 5.36, "energy_above_the_nearest_pair_eV": {"r2SCAN": -0.11}}, {"sites_apart_Å": 5.37, "energy_above_the_nearest_pair_eV": {"r2SCAN": -0.15}}, {"sites_apart_Å": 5.37, "energy_above_the_nearest_pair_eV": {"r2SCAN": -0.1}}]}}, "stable_charges_in_HSE06": [3, 2, 1], "charge_transition_levels": [{"transition": "(+3/+2)", "above_valence_band_eV": {"HSE06": 3.44, "PBE0": 3.82, "r2SCAN": 2.62, "r2SCAN_in_the_large_cell": 2.66}, "below_conduction_band_in_HSE06_eV": 2.02}, {"transition": "(+2/+1)", "above_valence_band_eV": {"HSE06": 3.76, "PBE0": 4.14, "r2SCAN": 3.01, "r2SCAN_in_the_large_cell": 3.03}, "below_conduction_band_in_HSE06_eV": 1.7}], "parts_alone": {"F_O": {"stable_charges_in_HSE06": [1], "charge_transition_levels": []}, "v_O": {"stable_charges_in_HSE06": [2, 1, 0], "charge_transition_levels": [{"transition": "(+2/+1)", "above_valence_band_eV": {"HSE06": 3.53, "PBE0": 3.91, "r2SCAN": 2.73, "r2SCAN_in_the_large_cell": 2.75}, "below_conduction_band_in_HSE06_eV": 1.94}, {"transition": "(+1/0)", "above_valence_band_eV": {"HSE06": 3.92, "PBE0": 4.3, "r2SCAN": 3.17, "r2SCAN_in_the_large_cell": 3.17}, "below_conduction_band_in_HSE06_eV": 1.54}]}}, "states": [{"method": "HSE06", "charge": 3, "stable_for_fermi_levels_eV": [0.0, 3.44], "net_spin_μB": 0, "structure": "One F lies on a 6-fold site of O, with 2 Al at 2.04 to 2.07 Å, 2 O at 2.52 to 2.53 Å and 3 La at 2.56 to 2.89 Å. A 6-fold site of O is empty, 2.59 Å from the F.", "energy_eV": {"HSE06": 319.882}, "of_which_Kumagai_Oba_correction_eV": 0.432, "nearest_atoms": ["F -0.50 -1.19 -0.03", "Al -0.91 0.29 1.31", "Al -0.77 -2.92 -1.14", "Al 2.06 1.88 -1.17", "O -1.85 0.95 -0.08", "O 0.68 -0.24 1.98", "O 0.55 2.62 -1.97", "O 1.64 0.25 -1.98", "La 2.05 -1.34 0.03", "O 2.02 3.29 0.05", "O 3.10 0.93 0.05", "La -0.80 3.50 0.04", "O 0.61 -2.23 -2.21", "O -2.04 -1.92 -2.09", "O -0.92 1.85 2.19", "O 0.54 -3.68 -0.01", "O -2.10 -3.38 0.12", "O -2.07 -0.72 2.13", "La -0.81 0.30 -2.29", "La 1.99 1.89 2.31", "La -0.76 -2.92 2.27", "La -3.50 -1.30 0.01"]}, {"method": "HSE06", "charge": 2, "stable_for_fermi_levels_eV": [3.44, 3.76], "net_spin_μB": 1, "structure": "One F lies on a 6-fold site of O, with 2 Al at 2.00 to 2.07 Å, 2 O at 2.57 to 2.58 Å and 3 La at 2.57 to 2.86 Å. A 6-fold site of O is empty, 2.60 Å from the F. Its largest moments, in μB, are 0.19 on Al, 0.17 on Al and 0.11 on La.", "energy_eV": {"HSE06": 323.325}, "of_which_Kumagai_Oba_correction_eV": 0.17, "nearest_atoms": ["F -0.52 -1.19 -0.03", "Al -0.84 0.31 1.26", "Al 2.03 1.86 -1.14", "Al -0.75 -2.92 -1.14", "La -0.75 3.42 0.03", "O 0.68 -0.34 2.09", "La 2.05 -1.30 0.02", "O -2.04 0.90 -0.01", "O 1.72 0.25 -2.05", "O 0.64 2.68 -2.09", "O 3.14 0.93 0.06", "O 0.66 -2.23 -2.17", "O -1.98 -1.90 -2.12", "O 2.09 3.36 0.00", "O -2.01 -0.72 2.15", "O 0.51 -3.68 0.03", "La -0.77 0.31 -2.26", "O -2.13 -3.36 0.08", "O -0.92 1.83 2.23", "La 1.97 1.85 2.25", "La -0.74 -2.90 2.27", "La -3.49 -1.28 0.01", "O 0.67 3.98 2.18"]}, {"method": "HSE06", "charge": 1, "stable_for_fermi_levels_eV": [3.76, 5.46], "net_spin_μB": 0, "structure": "One F lies on a 6-fold site of O, with 2 Al at 2.00 to 2.04 Å and 3 La at 2.59 to 2.78 Å. A 6-fold site of O is empty, 2.69 Å from the F.", "energy_eV": {"HSE06": 327.085}, "of_which_Kumagai_Oba_correction_eV": 0.021, "nearest_atoms": ["F 1.34 0.15 -0.02", "Al 0.01 -0.83 1.18", "Al -2.61 0.78 -1.09", "Al 2.86 0.81 -1.14", "La -2.61 -2.32 0.02", "La 0.03 2.38 0.01", "O 2.57 -0.76 -2.15", "O 1.53 1.69 -2.14", "O -0.06 0.78 2.13", "O 3.96 -0.18 0.04", "O 1.53 -1.36 2.14", "O -2.72 -0.78 -2.15", "O -1.15 1.40 -2.13", "O 2.92 2.27 0.04", "O 0.25 -2.28 0.00", "O -2.44 2.29 0.04", "La -2.61 0.77 2.20", "O -4.02 0.12 -0.01", "La 0.04 -0.80 -2.22", "O -1.17 -1.71 2.24", "La 2.81 0.79 2.26", "La 2.79 -2.37 0.01"]}], "search": {"charges_tried": [-1, 0, 1, 2, 3], "r2SCAN_relaxations_in_the_small_cell": 210, "r2SCAN_relaxations_in_the_main_cell": 16, "HSE06_relaxations": 3}, "host_crystal": {"lattice": "relaxed in r²SCAN", "primitive_cell_Å": ["-2.6840 1.5496 4.3700", "-2.6840 -1.5496 -4.3700", "0.0000 -3.0992 4.3700"], "atoms_Å": ["La -2.6840 -1.5496 -1.0925", "La -2.6840 -1.5496 5.4625", "Al 0.0000 0.0000 0.0000", "Al -2.6840 -1.5496 2.1850", "O -2.8458 0.0000 3.2775", "O -2.5221 -3.0992 1.0925", "O -3.9450 -2.4646 3.2775", "O -1.4229 -0.6346 1.0925", "O -1.2610 -2.1842 3.2775", "O -4.1069 -0.9150 1.0925"], "static_permittivity_in_r2SCAN_xx_yy_zz": [25.7, 25.7, 28.8], "supercells": {"small": {"atoms": 80, "nearest_image_Å": 10.7}, "main": {"atoms": 160, "nearest_image_Å": 13.1, "matrix": [[-1, 1, -1], [-1, 1, 3], [3, 1, -1]], "k_point": [0.23, -0.23, -0.25]}, "large": {"atoms": 330, "nearest_image_Å": 16.1}}}, "run_times": ["search of many r²SCAN relaxations, four at a time, in the small cell, 10 runs (79 to 80 atoms): 330 to 1,063 s each on 16 vCPUs (AMD EPYC, Intel Xeon).", "r²SCAN relaxation, in the main cell, 25 runs: 46 to 292 s each on 8 vCPUs (AMD EPYC, Intel Xeon).", "HSE06 band edges, in the primitive cell (10 atoms): 12 s on 32 vCPUs (AMD EPYC).", "r²SCAN band edges, in the primitive cell, 2 runs (10 atoms): 6 to 11 s each on 32 vCPUs (AMD EPYC).", "HSE06 relaxation, in the main cell, 4 runs: 6 to 10 s each on one H100.", "r²SCAN relaxation, in the large cell, 4 runs: 5 to 10 s each on one H100.", "PBE0 relaxation, in the main cell, 4 runs: 5 to 9 s each on one H100.", "PBE0 band edges, in the primitive cell (10 atoms): 12 s on 32 vCPUs (AMD EPYC).", "HSE06 band edges, in the primitive cell (10 atoms): 35 s on 16 vCPUs (Intel Xeon).", "PBE0 band edges, in the primitive cell (10 atoms): 26 s on 16 vCPUs (Intel Xeon)."]}